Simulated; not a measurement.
{"material": "amorphous SiO₂/largely crystalline HfO₂ with an oxide layer of 50% Ag and 50% Y, at 10.9×10¹⁴ cations/cm²", "family": "thinner and thicker dipole layers between amorphous silica and largely crystalline hafnia", "design": {"dopant": "Ag", "codopant": "Y", "share": 50, "cations": 12}, "added_cations_1e14_per_cm2": {"Ag": 5.44, "Y": 5.44}, "method": "Learned potentials made this structure. NEP89 quenched the two films, and PET-MAD relaxed them, and then, with every mass set to 25 u, melted the middle of the stack at 5000 K, held it at 3200 K for 4.5 ps, cooled it to 1400 K in 9 ps and then to 100 K, and relaxed it. r²SCAN at 500 eV (PAW, Γ point, dipole correction) then relaxed it for up to 12 steps, towards 0.12 eV/Å. Atoms tagged 0 stayed where the potentials put them, and those tagged 2 moved as one body. The undoped stacks' and crystalline oxides' values were calculated beforehand in the DFT code, with the same PAW files. A threshold shift is the vacuum step of a blank, which is the same stack with a layer of HfO₂, less this stack's. The blank's layer has as many cations as this one. What HSE06 adds to the blank is taken from a blank with eight. No cell was tested for whether bonds still join the silica to the hafnia.", "check_against_measurements": "At this dose the method failed its check. With La, Al and Y, mean shifts from the blank were 0.37 V off, where predicting no shift gives 0.29, though the three came out in the measured order. From the stack with no layer, which wasn't the check's zero, they were 0.20 V off. The measured values were interpolated or scaled from other doses, and the other elements and quantities are unchecked at this one. No measured shift was compared for Ag. Measured with Y alone, in other stacks: −0.14 V for 0.1 nm of its oxide, and −0.22 V for 0.7 nm (Zheng et al., IEEE Transactions on Electron Devices, 2022).", "limits": "There is no silicon channel, gate metal or fixed charge, and the layer was put at the interface by hand. The potentials have no explicit long-range electrostatics. PET-MAD's energies favour large dipoles more than r²SCAN's do, so it probably exaggerates differences between layers. The slab's free faces can set its gap. The melt's height is fixed by an assumed volume for each oxide, which the added thickness mostly repeats.", "note": "This is one small glass. Its step scatters from glass to glass by 0.6 to 1.2 V, depending on the layer, so only the mean of many is a prediction. A state's shares are as the DFT code divides it among the atoms, and another division would give other shares.", "zero_of_the_shifts": "The blank only adds HfO₂ to HfO₂, which should shift nothing, yet its vacuum step lies 0.41 ± 0.05 V from that of the stack with no layer, for an unknown cause. So the zero of these shifts is unsure by about that much, and those from the blank were mostly more negative than the measured ones.", "threshold_shift_of_all_cells_V": {"mean": -1.019, "standard_error": 0.088, "cells": 117, "mean_from_the_stack_with_no_layer": -0.579}, "r2SCAN": {"vacuum_step_hafnia_less_silica_eV": 1.155, "slab_gap_eV": 1.802, "highest_filled_state_shares": {"O": 0.52, "Si": 0.0, "Hf": 0.03, "Y": 0.01, "Ag": 0.44}, "lowest_empty_state_shares": {"O": 0.58, "Si": 0.32, "Hf": 0.0, "Y": 0.01, "Ag": 0.08}, "threshold_shift_V": -3.014, "largest_force_left_eV_per_angstrom": 0.916, "dopants": {"Ag": {"effective_coordination_number": 2.58, "oxygen_bond_angstrom": 2.249, "share_of_its_oxygens_on_Si": 0.29, "share_of_its_oxygens_on_Hf": 0.71}, "Y": {"effective_coordination_number": 5.34, "oxygen_bond_angstrom": 2.257, "share_of_its_oxygens_on_Si": 0.18, "share_of_its_oxygens_on_Hf": 0.79}}, "Si_O_Si_bridges": 44, "oxygens_on_one_Si": 7, "O_O_bonds": 0}, "structure_from_the_learned_potentials": {"cell_angstrom": [10.5, 10.5, 30.0], "elements": "O Si O O O O Si O O O Si O O Si O O Si Si Si O O Si O O O Si Si O Si O O O Si O O Si Si O O Si O Si O Si O O O O Si Si O O Si O O Si O O Si O O O O O O O Si O O O Si O O O Hf O O O O O Hf O O Hf O O Hf O O O Hf O O O Hf O O O Hf O Hf O O O O O O O O O O O Hf O O Hf Hf Hf O O Hf O O Hf Hf Hf Hf Hf Hf Hf O O O Hf Hf Hf O O O O O O Hf O Y Ag Ag O O Y O O O Ag O O O O O Y O Y O Y Y Ag Ag Ag", "tags": "010010001011001101110100101100110100100110001000000100100001011101101111112212221112112212212112212111222112122222112122222121222111111121111212111111111111111111111111", "positions_angstrom": [[7.891, 5.193, 6.361], [9.298, 1.809, 10.591], [6.822, 0.282, 8.09], [1.609, 0.13, 8.041], [1.895, 1.603, 10.288], [0.536, 1.276, 5.919], [8.693, 3.921, 7.025], [8.406, 7.182, 8.062], [1.728, 4.063, 11.262], [0.491, 7.145, 7.954], [8.926, 4.638, 10.117], [7.818, 1.754, 9.904], [2.058, 3.404, 5.411], [9.74, 7.282, 9.001], [10.192, 5.766, 10.019], [6.752, 8.952, 10.229], [4.563, 2.6, 8.299], [1.335, 5.532, 10.704], [6.677, 4.172, 13.818], [7.648, 5.481, 10.541], [5.439, 8.671, 7.794], [0.795, 8.431, 11.409], [3.94, 5.146, 5.272], [1.858, 6.798, 5.681], [2.363, 5.633, 9.511], [4.308, 0.776, 5.971], [6.128, 5.582, 11.141], [3.154, 2.239, 12.413], [6.03, 9.64, 8.944], [7.02, 7.79, 5.888], [4.575, 9.162, 11.933], [2.083, 9.326, 10.884], [7.302, 1.797, 8.357], [10.101, 8.327, 10.174], [4.41, 7.724, 5.526], [0.564, 7.515, 6.358], [6.123, 8.637, 11.754], [9.622, 7.086, 5.73], [4.414, 2.258, 5.222], [2.804, 2.774, 10.951], [9.637, 0.991, 11.898], [1.221, 1.483, 8.843], [6.127, 2.892, 8.397], [3.434, 6.524, 6.008], [6.023, 4.447, 12.282], [3.928, 3.719, 7.345], [5.436, 10.142, 5.613], [4.317, 1.161, 7.562], [8.194, 6.815, 6.482], [3.628, 3.622, 5.756], [8.135, 2.38, 7.073], [1.313, 6.852, 11.631], [0.884, 2.815, 6.34], [3.536, 6.479, 7.618], [10.151, 1.458, 9.235], [1.424, 10.497, 6.419], [8.848, 4.271, 8.586], [2.868, 0.084, 5.683], [5.616, 8.594, 6.177], [9.444, 3.426, 10.999], [0.703, 9.109, 6.1], [6.048, 7.011, 11.888], [7.104, 2.589, 14.032], [4.589, 10.195, 9.642], [10.112, 3.799, 6.252], [3.961, 2.902, 9.807], [3.784, 6.321, 9.19], [1.507, 2.741, 7.856], [5.054, 5.528, 9.89], [0.19, 9.028, 12.74], [3.681, 9.192, 10.569], [3.827, 7.75, 9.882], [10.325, 8.608, 20.6], [5.259, 9.086, 19.726], [10.102, 0.665, 23.249], [8.355, 10.049, 22.962], [4.863, 3.92, 18.92], [6.603, 9.727, 24.773], [8.354, 7.325, 22.77], [8.35, 2.076, 22.762], [3.089, 4.748, 19.234], [9.965, 3.397, 20.295], [9.334, 3.752, 16.78], [4.852, 8.58, 24.351], [2.879, 8.516, 20.597], [4.272, 7.097, 15.963], [1.351, 8.581, 24.354], [1.351, 4.803, 22.964], [3.017, 0.928, 21.108], [4.852, 10.05, 22.959], [8.351, 3.327, 24.348], [6.618, 0.899, 21.103], [8.352, 4.8, 22.962], [10.104, 6.078, 21.121], [8.506, 7.272, 20.551], [3.103, 2.034, 24.718], [3.106, 7.286, 24.727], [0.367, 3.541, 14.164], [6.602, 5.914, 23.253], [6.745, 3.493, 20.706], [8.252, 8.248, 17.303], [4.956, 1.184, 18.994], [4.85, 4.802, 22.963], [6.599, 7.286, 24.721], [6.601, 2.035, 24.716], [3.085, 6.015, 21.09], [3.088, 4.976, 17.128], [4.848, 7.327, 22.767], [10.096, 0.963, 21.192], [4.85, 2.076, 22.762], [10.098, 2.033, 24.721], [1.351, 10.051, 22.961], [3.101, 0.665, 23.247], [1.348, 7.329, 22.772], [9.665, 1.173, 14.704], [8.318, 2.363, 20.745], [8.353, 8.579, 24.353], [4.71, 7.382, 20.569], [3.1, 9.727, 24.774], [1.348, 2.078, 22.764], [4.85, 3.327, 24.348], [10.104, 9.726, 24.777], [10.099, 7.284, 24.73], [1.337, 7.268, 20.673], [10.101, 5.917, 23.256], [1.373, 2.22, 20.562], [1.35, 3.329, 24.35], [6.604, 0.664, 23.246], [3.1, 5.917, 23.255], [2.678, 6.994, 17.107], [10.021, 9.357, 17.734], [1.543, 3.418, 18.774], [8.869, 6.627, 18.68], [9.105, 3.105, 14.979], [6.587, 10.486, 19.188], [4.98, 2.54, 20.528], [6.601, 4.475, 24.776], [6.611, 6.603, 20.978], [7.032, 6.809, 16.691], [1.183, 0.717, 19.146], [4.265, 6.582, 18.783], [10.101, 4.474, 24.778], [9.912, 10.247, 19.511], [3.1, 4.475, 24.778], [3.241, 10.196, 19.293], [5.104, 8.946, 16.66], [0.886, 5.436, 14.932], [1.878, 0.766, 15.294], [5.676, 4.675, 14.941], [5.353, 5.348, 17.01], [1.219, 7.296, 15.8], [8.206, 4.778, 13.952], [9.092, 8.684, 15.388], [8.852, 6.696, 14.633], [3.103, 3.392, 20.792], [1.446, 6.268, 18.878], [6.997, 9.223, 12.924], [8.043, 8.987, 19.536], [8.381, 1.12, 19.121], [10.164, 4.741, 18.581], [6.951, 9.797, 17.294], [0.854, 9.459, 16.081], [2.515, 9.005, 17.527], [8.886, 10.013, 13.565], [1.16, 1.661, 13.565], [1.752, 2.197, 16.931], [6.132, 7.344, 14.565], [5.133, 1.875, 13.266]]}, "structure_after_r2SCAN": {"cell_angstrom": [10.5, 10.5, 30.0], "elements": "O Si O O O O Si O O O Si O O Si O O Si Si Si O O Si O O O Si Si O Si O O O Si O O Si Si O O Si O Si O Si O O O O Si Si O O Si O O Si O O Si O O O O O O O Si O O O Si O O O Hf O O O O O Hf O O Hf O O Hf O O O Hf O O O Hf O O O Hf O Hf O O O O O O O O O O O Hf O O Hf Hf Hf O O Hf O O Hf Hf Hf Hf Hf Hf Hf O O O Hf Hf Hf O O O O O O Hf O Y Ag Ag O O Y O O O Ag O O O O O Y O Y O Y Y Ag Ag Ag", "tags": "010010001011001101110100101100110100100110001000000100100001011101101111112212221112112212212112212111222112122222112122222121222111111121111212111111111111111111111111", "positions_angstrom": [[7.891, 5.193, 6.361], [9.314, 1.786, 10.502], [6.822, 0.282, 8.09], [1.609, 0.13, 8.041], [1.8, 1.665, 10.322], [0.536, 1.276, 5.919], [8.693, 3.921, 7.025], [8.406, 7.182, 8.062], [1.766, 4.134, 11.241], [0.491, 7.145, 7.954], [8.958, 4.611, 10.12], [7.81, 1.775, 9.891], [2.058, 3.404, 5.411], [9.74, 7.282, 9.001], [10.182, 5.787, 10.014], [6.736, 8.827, 10.145], [4.563, 2.6, 8.299], [1.342, 5.584, 10.705], [6.678, 3.462, 13.501], [7.653, 5.39, 10.555], [5.439, 8.671, 7.794], [0.833, 8.491, 11.372], [3.94, 5.146, 5.272], [1.858, 6.798, 5.681], [2.333, 5.7, 9.485], [4.308, 0.776, 5.971], [6.098, 5.346, 11.067], [3.145, 2.255, 12.38], [6.03, 9.64, 8.944], [7.02, 7.79, 5.888], [4.581, 9.046, 11.887], [2.118, 9.337, 10.752], [7.302, 1.797, 8.357], [10.107, 8.344, 10.165], [4.41, 7.724, 5.526], [0.564, 7.515, 6.358], [6.086, 8.435, 11.645], [9.622, 7.086, 5.73], [4.414, 2.258, 5.222], [2.801, 2.809, 10.965], [9.667, 0.871, 11.723], [1.221, 1.483, 8.843], [6.127, 2.892, 8.397], [3.434, 6.524, 6.008], [5.99, 4.096, 12.066], [3.928, 3.719, 7.345], [5.436, 10.142, 5.613], [4.317, 1.161, 7.562], [8.194, 6.815, 6.482], [3.628, 3.622, 5.756], [8.135, 2.38, 7.073], [1.308, 6.912, 11.612], [0.884, 2.815, 6.34], [3.536, 6.479, 7.618], [10.124, 1.433, 9.119], [1.424, 10.497, 6.419], [8.848, 4.271, 8.586], [2.868, 0.084, 5.683], [5.616, 8.594, 6.177], [9.542, 3.38, 10.93], [0.703, 9.109, 6.1], [5.924, 6.803, 11.752], [7.389, 1.953, 13.547], [4.607, 10.197, 9.634], [10.112, 3.799, 6.252], [3.908, 2.86, 9.765], [3.799, 6.277, 9.178], [1.507, 2.741, 7.856], [5.043, 5.392, 9.782], [0.4, 9.238, 12.704], [3.715, 9.149, 10.524], [3.907, 7.713, 9.838], [10.353, 8.424, 19.846], [5.304, 8.869, 18.888], [10.143, 0.445, 22.465], [8.396, 9.829, 22.178], [4.886, 3.683, 18.214], [6.644, 9.507, 23.99], [8.394, 7.105, 21.986], [8.391, 1.855, 21.978], [3.128, 4.542, 18.563], [10.017, 3.152, 19.676], [9.42, 3.536, 16.385], [4.892, 8.359, 23.567], [2.929, 8.332, 19.795], [4.401, 6.733, 15.271], [1.392, 8.361, 23.571], [1.392, 4.582, 22.18], [3.094, 0.714, 20.311], [4.892, 9.83, 22.175], [8.392, 3.106, 23.564], [6.649, 0.648, 20.291], [8.393, 4.58, 22.178], [10.153, 5.866, 20.309], [8.551, 7.124, 19.815], [3.144, 1.814, 23.934], [3.147, 7.065, 23.943], [0.416, 3.223, 13.732], [6.643, 5.694, 22.469], [6.782, 3.237, 19.939], [8.285, 7.98, 16.622], [4.986, 0.979, 18.175], [4.89, 4.582, 22.179], [6.639, 7.066, 23.938], [6.642, 1.814, 23.932], [3.124, 5.832, 20.328], [3.11, 4.689, 16.419], [4.889, 7.106, 21.983], [10.129, 0.706, 20.404], [4.89, 1.856, 21.978], [10.139, 1.813, 23.937], [1.392, 9.831, 22.178], [3.142, 0.445, 22.463], [1.389, 7.108, 21.988], [9.926, 0.866, 14.592], [8.351, 2.108, 19.959], [8.394, 8.358, 23.569], [4.764, 7.195, 19.791], [3.141, 9.507, 23.991], [1.389, 1.858, 21.981], [4.891, 3.106, 23.564], [10.144, 9.505, 23.994], [10.14, 7.063, 23.946], [1.385, 7.118, 19.918], [10.142, 5.696, 22.472], [1.406, 1.991, 19.816], [1.391, 3.108, 23.566], [6.644, 0.443, 22.463], [3.141, 5.696, 22.471], [2.783, 6.722, 16.358], [10.134, 8.996, 17.01], [1.565, 3.253, 18.126], [8.933, 6.448, 17.98], [9.247, 2.794, 14.662], [6.619, 10.281, 18.351], [5.007, 2.282, 19.787], [6.642, 4.254, 23.992], [6.652, 6.426, 20.191], [7.132, 6.439, 16.077], [1.226, 0.52, 18.344], [4.322, 6.33, 18.04], [10.142, 4.254, 23.994], [9.961, 10.046, 18.694], [3.14, 4.254, 23.994], [3.28, 10.005, 18.49], [4.85, 9.016, 15.85], [1.006, 5.104, 14.386], [2.299, 0.491, 14.707], [5.553, 3.54, 14.68], [5.427, 5.017, 16.423], [1.332, 7.046, 15.029], [8.05, 4.333, 13.753], [9.121, 8.378, 14.753], [8.951, 6.302, 14.102], [3.148, 3.179, 20.092], [1.528, 6.101, 18.135], [7.049, 8.986, 12.738], [8.068, 8.799, 18.737], [8.422, 0.898, 18.295], [10.23, 4.63, 18.094], [6.933, 9.535, 16.44], [0.916, 9.2, 15.308], [2.691, 8.774, 16.687], [8.692, 10.122, 13.425], [1.23, 1.307, 13.094], [2.021, 2.185, 16.2], [6.29, 7.156, 14.197], [4.32, 1.715, 14.833]]}, "run_times": ["melt and quench of 2 cells with the learned potential PET-MAD, 64 runs (168 atoms): 2,908 to 5,626 s each on 4 vCPUs (AMD EPYC, Intel Xeon).", "r²SCAN relaxation, 120 runs (168 atoms): 112 to 866 s each on 16 vCPUs (AMD EPYC, Intel Xeon).", "HSE06 single point, 4 runs (168 atoms): 666 to 1,757 s each on 16 vCPUs (AMD EPYC, Intel Xeon)."]}